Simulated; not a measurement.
{"formula": "Rb4La3SbS8", "space_group": "R-3m", "property": "Mössbauer parameters", "of": {"nucleus": "121Sb"}, "method": {"name": "r²SCAN+rVV10", "program": "dft", "known_error": "In our tests its isomer shifts missed 16 measured ones by 0.5 mm/s on average, and its quadrupole couplings missed 83 measured ones of various elements, three of them Sb's, by 10% in the median."}, "notes": ["The parameters are for atoms at rest. Velocities are for the γ ray of 37.13 keV. The coupling is eQVzz, for the ground level's tabulated quadrupole moment Q of −543 mb (Stone, IAEA, INDC(NDS)-0833, 2021).", "The isomer shift is against InSb, from the density at the nucleus by a straight line that is fitted to the measured shifts of 16 sites. In our tests that line put InSb itself at +0.47 mm/s, and not at zero. How well it ranks similar crystals hasn't been tested.", "Spin–orbit coupling is left out, which can move the gradients at and beside Sb. In our tests it moved some heavy elements' by next to nothing, and Bi's in Bi₂Se₃ by over half.", "The remaining notes are on the crystal's structure and ground state.", "The gap in r²SCAN+rVV10 is typically 20 to 30% too narrow, by our tests."], "structure": {"cell": {"a": 8.481, "c": 22.777}, "sites": [["Rb", "3a", 0, 0, 0], ["Rb", "9e", 0.5, 0, 0], ["La", "9d", 0.5, 0, 0.5], ["Sb", "3b", 0, 0, 0.5], ["S", "6c", 0, 0, 0.2342], ["S", "18h", 0.162, 0.838, 0.5662]], "relaxed_in": "r²SCAN+rVV10", "starting_structure": "a calculated one from the Alexandria database"}, "values": {"sites": {"Sb": {"isomer_shift_mm_per_s": -8.65, "quadrupole_coupling_mm_per_s": 1.15, "Vzz_1e21_V_per_m2": -2.62, "asymmetry": 0, "Vzz_axis": "along c"}}}, "ground_state": {"method": "r²SCAN+rVV10", "program": "dft", "energy_above_hull_meV_per_atom": 25, "magnetic_order": "none"}, "notes_on_the_results": {"notes": ["By Löwdin's projections, Sb's valence shell holds 1.94 s and 2.20 p electrons, of which the p orbital along the axis of Vzz holds 0.76 electrons, and the two across it 0.72 each on average. These counts move charge from anions to cations, so they compare only between sites with like neighbours, and to about 0.03 electron. In our tests an imbalance of under 0.2 electron followed the gradient poorly. In a few test crystals an s electron was worth about −19 mm/s of shift, and a p electron +1."]}, "run_times": {"this_property": ["r²SCAN+rVV10 single point with electric field gradients (16 atoms, 108 k-points): 13 s on 16 vCPUs (Intel Xeon).", "r²SCAN+rVV10 single point (16 atoms, 108 k-points): 16 s on 16 vCPUs (Intel Xeon).", "Together these used 7.7 vCPU-minutes."]}}